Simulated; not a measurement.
{"formula": "La3PN5", "space_group": "I4/mcm", "property": "orbital make-up of the electronic states", "method": {"name": "r²SCAN, with Löwdin's projections of the states", "program": "our DFT code", "known_error": "In our tests on 61 crystals, our DFT code and VASP agreed within 0.05 eV on a centre and 1 point on a share nine times in ten, but another choice of orbitals often changes a share by 10 to 60% of itself, and typically moves a centre by 0.1 eV, or by 0.3 for an early metal's d and 0.7 for a metal's p."}, "notes": ["Our DFT code projects the states on free atoms' orbitals, made orthogonal by Löwdin's method, and our own script averages over energy, so counts and shares are approximate.", "A shell's centre is the mean energy of the middle 80% of its filled states, over all its element's atoms, and its marks are the means around their 10% and 90% points. Its count includes its share of the bonds, so a formally empty shell has one too.", "What a shell has below the lowest energy that is counted, as in the 2s bands of N, O and F, is left out, so its count can be short.", "Energies are from the Fermi level, and states are counted down to −12 eV. A shell may have gaps between its marks, so its centre is a mean and needn't be a level. Weight in a distant band can pull a mark far out, and the centre too.", "Densities of states are of both spins, and are converged to about 5%, except beside narrow peaks and in dips. Those at the Fermi level are averaged over about 0.1 eV, so beside a steep edge they take in its tail.", "The rest of the states lies in shells that aren't named, such as most elements' outer s, or in no orbital, as between the atoms. Most metals' empty p shells aren't projected on, so their neighbours' counts and shares take in part of that weight.", "The d shell of La is wide enough to take in part of the neighbours' states, so its weight in the filled states and at the Fermi level can be too high.", "The f shell of La is empty in the free atom, so its count is mixed in from other states, and its weight in the filled states and at the Fermi level depends much on the projection.", "The remaining notes are on the crystal's structure and ground state.", "r²SCAN can give a metal moments that are too large, or that the real one lacks, and can choose the wrong order."], "values": {"filled_shells": {"La 5d": {"electrons_per_atom": 1.4, "centre_eV": -2.58, "lower_mark_eV": -5.9, "upper_mark_eV": -0.9}, "La 4f": {"electrons_per_atom": 0.2, "centre_eV": -1.53, "lower_mark_eV": -4.5, "upper_mark_eV": -0.3}, "P 3p": {"electrons_per_atom": 1.1, "centre_eV": -4.79, "lower_mark_eV": -5.2, "upper_mark_eV": -4.1}, "N 2p": {"electrons_per_atom": 4.0, "centre_eV": -2.26, "lower_mark_eV": -5.1, "upper_mark_eV": -0.5}}, "states_at_the_fermi_level_per_eV_per_atom": 0.32, "mean_states_per_eV_per_atom_in_ranges_from_the_fermi_level": {"−1.5 to 0 eV": 0.63, "−0.3 to 0 eV": 0.4, "0 to 0.3 eV": 0.27, "0 to 1.5 eV": 0.074}, "shares_at_the_fermi_level_percent": {"N 2p": 81, "La 5d": 9, "La 4f": 6, "the rest": 4}, "states_at_the_fermi_level_per_eV_per_atom_of_its_element": {"La 5d": 0.083, "La 4f": 0.053, "P 3p": 0.003, "N 2p": 0.47}}, "structure": {"cell": {"a": 6.878, "c": 10.992}, "sites": [["La", "4a", 0, 0, 0.25], ["La", "8h", 0.1819, 0.6819, 0], ["P", "4b", 0, 0.5, 0.25], ["N", "4c", 0, 0, 0], ["N", "16l", 0.1324, 0.6324, 0.3434]], "relaxed_in": "r²SCAN", "starting_structure": "a calculated one from the Open Quantum Materials Database"}, "ground_state": {"method": "r²SCAN", "program": "our DFT code", "energy_above_hull_meV_per_atom": 0, "magnetic_order": "ferromagnetic"}, "notes_on_the_results": {"notes": ["Within 1.5 eV of the Fermi level the density of states, per eV and atom and averaged over about 0.1 eV, is highest (1.03) at the lower end of that range. Within 1.5 eV of the Fermi level it is lowest (0.000) at +1.40 eV."]}, "run_times": {"this_property": ["Our DFT code, r²SCAN single point with density of states (18 atoms, 7×7×7 k-mesh, 12×12×12 k-mesh for the density of states, spin-polarised): 78 s on 16 vCPUs (AMD EPYC)."]}}